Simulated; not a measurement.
{"formula": "Cs2(HTe)(SeH)", "space_group": "Pm", "property": "Bader charges", "method": {"name": "r²SCAN+rVV10, with Bader's analysis of the density", "program": "our DFT code", "known_error": "In our tests on over 100 crystals, our DFT code's and VASP's mean charges of an element differed by 0.01 e in the median, and by about 0.3 e at most, in perchlorates, where our DFT code's match a calculation with all the electrons."}, "notes": ["Sites are numbered by element in the order of the structure's list, and are given only where an element's atoms differ by 0.05 e or more.", "A Bader charge is not an oxidation state: in a salt it's usually smaller, and in an alloy it also counts how the atoms share the space.", "Our own script averages the atoms' charges, and gives any maximum of the density on a bond between two like atoms of a non-metal or metalloid to those atoms.", "The values leave out spin–orbit coupling.", "The remaining notes are on the crystal's structure and ground state.", "The gap in r²SCAN+rVV10 is typically 20 to 30% too narrow, by our tests.", "With spin–orbit coupling a gap in r²SCAN+rVV10 is usually too narrow, so it needn't be nearer the real one than the gap without."], "structure": {"cell": {"a": 4.905, "b": 5.877, "c": 7.659, "beta": 108.11}, "sites": [["Cs", "1a", 0, 0, 0], ["Cs", "1b", 0.4909, 0.5, 0.4994], ["H", "1a", 0.309, 0, 0.6617], ["H", "1b", 0.2288, 0.5, 0.8601], ["Te", "1a", 0.9916, 0, 0.4981], ["Se", "1b", 0.5071, 0.5, 0.0063]], "relaxed_in": "r²SCAN+rVV10", "starting_structure": "a calculated one from the Open Quantum Materials Database"}, "values": {"mean_charges_e": {"Cs": 0.79, "H": -0.21, "Te": -0.51, "Se": -0.66}, "charges_of_unlike_sites_e": {"H1": -0.26, "H2": -0.16}, "mean_basin_volumes_Å3": {"Cs": 42.0, "H": 10.5, "Te": 54.6, "Se": 48.2}}, "ground_state": {"method": "r²SCAN+rVV10", "program": "our DFT code", "energy_above_hull_meV_per_atom": 61, "magnetic_order": "none"}, "notes_on_the_results": {"notes": ["The remaining notes are on the crystal's structure and ground state.", "The crystal's relaxation began in space group P1 with 6 atoms in the primitive cell, and ended within 0.03 Å of the higher symmetry of space group Pm."]}, "run_times": {"this_property": ["Our DFT code, r²SCAN+rVV10 single point with Bader charges (6 atoms, 224 k-points): 15 s on 16 vCPUs (Intel Xeon)."]}}